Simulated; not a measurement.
{"formula": "CoPd4", "space_group": "I4/mmm", "property": "magnetic ground state among collinear orders", "method": {"name": "r²SCAN", "program": "dft", "known_error": "On metals of V to Ni other than oxides and halides in our tests, it told rightly whether a magnet has a net moment or is an antiferromagnet in 82 of 96, made strong magnets' net moments 14% too large on average, and gave moments to 13 of 22 that have no magnetic order. Its competing phases and elements may have used one too. Put on one zero, their energies agreed within 0.13 meV per atom in nine of ten, but about one magnetic run in fifty ended in another state."}, "notes": ["The moments are spins alone, and a site's is that within a sphere whose radius is about 0.4 of its atom's shortest bond.", "A label such as Pd1 counts that element's sites, in the structure's order.", "Moments that are too large can reverse the polarisation's sign, as they do in iron.", "r²SCAN puts the magnetic metals Cr, Fe and Co too low in energy beside many of their compounds, so one that has been made can seem unstable, most of all where that element is among its competing phases.", "In our tests r²SCAN made most magnetic metals' net moments too large, a few by over half. A weak moment can be several times too large, and even a large one may not be real."], "caution": "Some of these results are doubtful; see the notes after them.", "values": {"magnetic_order": "ferromagnetic", "kind_of_order_is_decided_in_this_method": true, "net_moment_μB_per_formula_unit": 3.17, "magnetisation_T": 0.52, "site_moments_μB": {"Co": 2.28, "Pd1": 0.16, "Pd2": 0.36}, "spin_polarisation_at_fermi_level_percent": -58, "list_of_orders": [{"order": "parallel spins", "energy_meV_per_magnetic_atom": 0}, {"order": "spins opposed in none of the Co–Co pairs at 2.71 Å and half at 9.88 Å", "energy_meV_per_magnetic_atom": 6.2}, {"order": "spins opposed in none of the Co–Co pairs at 2.71 Å and all at 9.88 Å", "energy_meV_per_magnetic_atom": 19.1}, {"order": "spins opposed in 1/4 of the Co–Co pairs at 2.71 Å and 3/4 at 9.88 Å", "energy_meV_per_magnetic_atom": 86}, {"order": "spins opposed in all of the Co–Co pairs at 2.71 Å and half at 9.88 Å", "energy_meV_per_magnetic_atom": 140}]}, "structure": {"cell": {"a": 2.712, "c": 19.342}, "sites": [["Co", "2a", 0, 0, 0], ["Pd", "4e", 0, 0, 0.1974], ["Pd", "4e", 0, 0, 0.4087]], "relaxed_in": "r²SCAN", "starting_structure": "a calculated one from the Alexandria database"}, "ground_state": {"method": "r²SCAN", "program": "dft", "energy_above_hull_meV_per_atom": 6}, "notes_on_the_results": {"notes": ["By their coarse meshes of k-points, the list's energies can be several meV off.", "The polarisation is averaged over about 0.1 eV, and is negative since it favours the minority spin.", "This is the lowest state found from nine collinear starts. The list's distances and energies, per Co, are from rougher runs with fewer k-points, on the structure relaxed from parallel spins. With the full k-points, and relaxed only where that promised a gain, the best other state of short period lies 8.8 meV per Co higher. An order that turns over less often, as with two layers up and two down, lies closer to parallel spins, at +4.7 meV per Co with the full k-points, but isn't counted as the best other state. The list leaves out further states, from +112 up."]}}